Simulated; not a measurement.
{"formula": "Ni8GaSi2", "space_group": "C2/m", "property": "electric field gradients and quadrupole couplings", "method": {"name": "r²SCAN", "program": "our DFT code", "known_error": "In our tests on 74 crystals, 83 quadrupole couplings of various elements lay typically 10% from the measured ones, and within 25% four times in five, though small ones can be far off."}, "notes": ["The gradients are for atoms at rest. Vzz is the tensor's principal value of largest size. A coupling is the size of eQVzz/h, for the isotope's tabulated quadrupole moment Q (Stone, IAEA, INDC(NDS)-0833, 2021). A site's number counts its element's sites in the structure's order.", "The gradient at Ni1, Ni2, Ni3 and Ni4 is less sure than the known error says. In our repeats of gradients over 0.3 × 10²¹ V/m² that passed our other checks, our DFT code's and VASP's sizes differed by over a quarter at 17 of 48 sites of Ni and 12 of 44 of Ir, against 4% of all others."], "caution": "Some of these results are doubtful; see the notes after them.", "structure": {"cell": {"a": 12.409, "b": 3.615, "c": 5.645, "beta": 109.72}, "sites": [["Ni", "4i", 0.1005, 0, 0.4679], ["Ni", "4i", 0.1773, 0, 0.9258], ["Ni", "4i", 0.3406, 0, 0.7706], ["Ni", "4i", 0.4627, 0, 0.2697], ["Ga", "2a", 0, 0, 0], ["Si", "4i", 0.2895, 0, 0.333]], "relaxed_in": "r²SCAN", "starting_structure": "a calculated one from the Alexandria database"}, "values": {"sites": {"Ni1": {"Vzz_1e21_V_per_m2": 2.09, "asymmetry": 0.19, "isotope": "61Ni", "quadrupole_coupling_size_MHz": 8.19, "highest_NQR_line_MHz": 4.12}, "Ni2": {"Vzz_1e21_V_per_m2": 1.69, "asymmetry": 0.35, "isotope": "61Ni", "quadrupole_coupling_size_MHz": 6.61, "highest_NQR_line_MHz": 3.37}, "Ni3": {"Vzz_1e21_V_per_m2": -4.28, "asymmetry": 0.45, "isotope": "61Ni", "quadrupole_coupling_size_MHz": 16.7, "highest_NQR_line_MHz": 8.66}, "Ni4": {"Vzz_1e21_V_per_m2": 2.16, "asymmetry": 0.32, "isotope": "61Ni", "quadrupole_coupling_size_MHz": 8.47, "highest_NQR_line_MHz": 4.31}, "Ga": {"Vzz_1e21_V_per_m2": -4.51, "asymmetry": 0.0, "Vzz_axis": "at 26° to its shortest bond (to Ni)", "isotope": "69Ga", "quadrupole_coupling_size_MHz": 18.7, "highest_NQR_line_MHz": 9.33}, "Si": {"Vzz_1e21_V_per_m2": 2.43, "asymmetry": 0.61}}}, "ground_state": {"method": "r²SCAN", "program": "our DFT code", "energy_above_hull_meV_per_atom": 58, "magnetic_order": "none"}, "notes_on_the_results": {"notes": ["By Löwdin's projections, Ga's p orbital along the axis of Vzz holds 0.96 electrons, and the two across it 0.89 each on average. These counts move charge from anions to cations, so they compare only between sites with like neighbours, and to about 0.03 electron. In our tests an imbalance of under 0.2 electron followed the gradient poorly.", "At Ni1, Ni2, Ni3, Ni4 and Si, a coarser mesh of k-points may change the gradient by up to a quarter, or by 0.04 × 10²¹ V/m² where it is small."]}, "run_times": {"this_property": ["Our DFT code, r²SCAN single point with electric field gradients, 2 runs (11 atoms): 27 s (972 k-points) and 41 s (1,728 k-points) on 16 vCPUs (AMD EPYC).", "Our DFT code, r²SCAN single point (11 atoms, 972 k-points): 35 s on 16 vCPUs (AMD EPYC).", "Together these used 27 vCPU-minutes."]}}